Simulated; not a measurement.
{"formula": "Mg2HfFeRh4", "space_group": "P4/mmm", "property": "optical response and colour of a metal", "method": {"name": "r²SCAN", "program": "dft", "known_error": "In our tests on 21 metals, its reflectance near 633 nm missed the measured one by 4 percentage points in the median, but by 19 to 28 in copper, TiN and AuAl₂, and in an earlier test by 38 in VN."}, "notes": ["The spectrum is that of independent particles, without local fields or spin–orbit coupling. The free electrons' damping isn't calculated, but taken as 0.1 eV. The transitions between bands are smeared by 0.1 eV, and their lifetimes, which would smooth peaks and dips, are left out.", "A reflectance is a flat surface's at normal incidence, and the colour is that of its mirror reflection in daylight. They and ε are means over polarisations. The film is free-standing and has that mean ε, and the sunlight is AM1.5G. The sphere is far smaller than the wavelength, and a value for a range is a mean over photon energy.", "These are the figures of the magnetic order that is given, and can change much with that order. The plasma energy and colour can be far off if the moments are false.", "The lowest plasmon is taken as the first energy at which ε₁ rises through zero with an ε₂ under 2, or under 5 if that zero is sharp. The strongest peak of energy loss can lie far higher. Over 8 eV ε₁ often grazes zero, so the plasmon can be many eV wide, and another zero could have counted. Its energy hasn't been tested against measurement.", "The remaining notes are on the crystal's structure and ground state.", "r²SCAN puts the magnetic metals Cr, Fe and Co too low in energy beside many of their compounds, so one that has been made can seem unstable, most of all where that element is among its competing phases.", "r²SCAN can give a metal moments that are too large, or that the real one lacks, and can choose the wrong order."], "values": {"unscreened_plasma_energy_of_free_electrons_eV": 3.61, "least_unscreened_plasma_energy_over_polarisations_eV": 3.25, "polarisation_of_plasmon_and_onset": "across c", "lowest_plasmon_eV": 15.98, "interband_onset_eV": null, "reflectance_percent": {"450 nm": 55, "550 nm": 52, "633 nm": 54, "650 nm": 55}, "permittivity_at_633_nm": {"ε1": 1.5, "ε2": 22}, "interband_ε2": {"0.5 eV": 29, "0.75 eV": 38, "1 eV": 42, "1.25 eV": 35, "1.5 eV": 28, "2 eV": 21, "3 eV": 16, "5 eV": 9.1}, "colour_CIELAB": {"L*": 78, "a*": 0, "b*": -2, "C*": 2}, "sunlight_absorbed_by_an_opaque_piece_percent": 43, "daylight_through_a_10_nm_film_percent": 21, "width_of_hyperbolic_range_eV": 0.0, "absorption_of_a_small_sphere_in_water_um2_per_um3": {"400 to 700 nm": 13, "700 to 1350 nm": 4.4}, "mean_interband_ε2_from_800_to_2500_nm": 36}, "structure": {"cell": {"a": 4.373, "c": 6.208}, "sites": [["Mg", "1a", 0, 0, 0], ["Mg", "1d", 0.5, 0.5, 0.5], ["Hf", "1b", 0, 0, 0.5], ["Fe", "1c", 0.5, 0.5, 0], ["Rh", "4i", 0, 0.5, 0.2403]], "relaxed_in": "r²SCAN", "starting_structure": "a calculated one from the Open Quantum Materials Database"}, "ground_state": {"method": "r²SCAN", "program": "dft", "energy_above_hull_meV_per_atom": 12, "magnetic_order": "ferromagnetic"}, "notes_on_the_results": {"notes": ["The free electrons' plasma energy is 3.61 eV (3.8 across c and 3.3 along c). The plasmon is given for light polarised across c, where the crystal conducts best. That polarisation's ε₁ first rises through zero at 0.54 eV, but with an ε₂ of 40 that is too damped to count as a plasmon. The lowest zero that is sharp, or has little loss, is the plasmon at 15.98 eV.", "Up to 8 eV, the mean ε₂ of the transitions between bands has a local peak of 42 at 1.0 eV. For light polarised across c, the ε₂ of the transitions between bands is already over 1 at 0.3 eV, the lowest energy that is looked at, so no onset is given. A clear window, in which it stays under 1 just above the plasmon, is looked for only where the plasmon lies under 5 eV.", "The absorption of a small sphere of it in water has no strong, clear peak between 0.5 and 5 eV, but rises to 57 μm² per μm³ by 5 eV. The sphere's plasmon needs ε₁ near −3.5 and a small ε₂.", "From 1.19 eV to 1.38 eV, ε₁ is negative for one polarisation and positive for another, and that is the widest of several such stretches. But to count as hyperbolic it has to be larger in size than ε₂ in both, and no such range is 0.05 eV wide. Within that stretch it comes nearest at 1.30 eV, where ε is 4.3 + 32i across c and −4.6 + 34i along c."]}, "run_times": {"this_property": ["r²SCAN single point with independent-particle optics (8 atoms, 720 k-points, 180-point k-mesh for the optics, 135 bands, k·p interpolation between the k-points, spin-polarised): 2.1 min on 4 vCPUs (AMD EPYC)."]}}